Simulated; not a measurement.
{"formula": "Y2CrO6", "space_group": "C2/c", "property": "Seebeck coefficient against doping and temperature", "of": {"carriers": "electrons"}, "method": {"name": "Boltzmann equation at a constant relaxation time, on r²SCAN's bands with spin–orbit coupling", "program": "The DFT code and BoltzTraP2 26.3.1", "known_error": "In our only tests with gaps over 1 eV in r²SCAN, on three oxides and TiCoSb, whose gaps reach 2.2 eV, it fell short of all 14 measured coefficients, typically by a third."}, "notes": ["BoltzTraP2 interpolated the bands from 172 k-points that symmetry leaves distinct, and misses further points near the edges by about 3 meV.", "Each mass is that of one parabolic band with as many electrons and the same conductivity or Seebeck coefficient.", "The values without an axis are for grains of all orientations side by side. In so low a symmetry the axes are the conductivity's principal ones, which are found anew at each doping and temperature.", "While one sign of carrier conducts, the coefficient depends on how the relaxation time changes with energy, and not on its length. The second set of values has scattering in proportion to the density of states, which in doped crystals missed measurements by more, nearly always falling short, and sometimes had the wrong sign.", "Doping only moves the Fermi level in the static crystal's bands, which is crude at 10²¹ per cm³. Phonon drag and polarons are left out, and whether the crystal can be so doped or so heated isn't calculated.", "The remaining notes are on the crystal's structure and ground state.", "The gap in r²SCAN is typically 20 to 30% too narrow, by our tests."], "caution": "Some of these results are doubtful; see the notes after them.", "values": {"net_doping_per_cm3": [1e+18, 1e+19, 1e+20, 1e+21], "seebeck_coefficient_microvolt_per_K": {"300 K": [-719, -521, -324, -141], "600 K": [-810, -612, -414, -222], "900 K": [-860, -661, -463, -268]}, "seebeck_coefficient_with_scattering_by_density_of_states_microvolt_per_K": {"300 K": [-656, -458, -264, -92], "600 K": [-757, -559, -361, -173], "900 K": [-827, -628, -431, -240]}, "seebeck_coefficient_by_axis_microvolt_per_K": {"best conducting": {"300 K": [-725, -526, -330, -150], "600 K": [-818, -620, -422, -231], "900 K": [-871, -672, -474, -279]}, "second": {"300 K": [-713, -515, -318, -131], "600 K": [-801, -603, -405, -213], "900 K": [-844, -646, -448, -251]}, "third": {"300 K": [-706, -508, -311, -123], "600 K": [-789, -590, -393, -200], "900 K": [-837, -638, -440, -245]}}, "conductivity_over_relaxation_time_1e18_per_ohm_m_s": {"300 K": [0.0043, 0.043, 0.42, 3.6], "600 K": [0.0028, 0.028, 0.28, 2.6], "900 K": [0.0021, 0.021, 0.21, 2.0]}, "conductivity_over_relaxation_time_by_axis_1e18_per_ohm_m_s": {"best conducting": {"300 K": [0.007, 0.07, 0.69, 6.0], "600 K": [0.0049, 0.048, 0.48, 4.5], "900 K": [0.0038, 0.038, 0.38, 3.7]}, "second": {"300 K": [0.0051, 0.05, 0.5, 4.2], "600 K": [0.0031, 0.031, 0.31, 2.8], "900 K": [0.0022, 0.022, 0.22, 2.1]}, "third": {"300 K": [0.00089, 0.0088, 0.086, 0.66], "600 K": [0.0005, 0.005, 0.049, 0.43], "900 K": [0.00034, 0.0034, 0.034, 0.31]}}, "fermi_level_above_the_conduction_band_bottom_eV": {"300 K": [-0.16, -0.1, -0.04, 0.04], "600 K": [-0.38, -0.26, -0.14, -0.01], "900 K": [-0.62, -0.44, -0.26, -0.08]}, "conductivity_mass_in_electron_masses": {"300 K": [6.5, 6.5, 6.7, 7.8], "600 K": [10, 10, 10, 11], "900 K": [13, 13, 13, 14]}, "seebeck_mass_in_electron_masses": {"300 K": [5.7, 5.7, 5.7, 5.6], "600 K": [5.8, 5.8, 5.8, 5.8], "900 K": [5.7, 5.7, 5.7, 5.6]}, "highest_power_factor_over_relaxation_time_1e10_W_per_m_K2_s": {"300 K": 7.4, "600 K": 13, "900 K": 14}, "doping_at_that_power_factor_per_cm3": {"300 K": 7e+20, "600 K": 1e+21, "900 K": 1e+21}, "seebeck_coefficient_at_that_power_factor_microvolt_per_K": {"300 K": -172, "600 K": -222, "900 K": -268}, "gap_of_these_bands_eV": 2.08}, "structure": {"cell": {"a": 13.301, "b": 4.316, "c": 8.108, "beta": 108.49}, "sites": [["Y", "8f", 0.175, 0.0115, 0.0861], ["Cr", "4e", 0, 0.4571, 0.25], ["O", "8f", -0.0007, 0.2299, 0.4126], ["O", "8f", 0.1051, 0.3263, 0.8062], ["O", "8f", 0.2408, 0.4699, 0.6216]], "relaxed_in": "r²SCAN", "starting_structure": "a calculated one from the Open Quantum Materials Database"}, "ground_state": {"method": "r²SCAN", "program": "dft", "energy_above_hull_meV_per_atom": 0, "magnetic_order": "none"}, "notes_on_the_results": {"notes": ["The electrons are so heavy that they may hop rather than move in bands, which the calculation assumes.", "The bands have a gap of 2.08 eV, against a gap of 2.08 eV without spin–orbit coupling.", "Within 0.3 eV of their bottom, the conduction bands have minima at the zone-boundary point k = (1, 0, 0) (one valley), at Γ (one valley, 0.10 eV higher), at the zone-boundary point k = (0, 0, 0.5) (one valley, 0.16 eV higher) and at the zone-boundary point k = (0, 0, 0.5) (one valley, 0.23 eV higher). Here k is in the reciprocal axes of the conventional cell. Valleys with a barrier of under 15 meV between them count as one.", "The highest power factor is sought among the dopings of 10¹⁷ to 10²¹ per cm³ that give the coefficient the carriers' own sign, and leave the Fermi level within 0.5 eV of the gap. At 600 and 900 K it is still rising at one of those limits."]}, "run_times": {"this_property": ["r²SCAN+SOC single point with band energies, 2 runs (18 atoms, 60 k-points): 26 s (bands at 58 k-points) and 36 s (bands at 146 k-points) on 16 vCPUs (AMD EPYC).", "BoltzTraP2, band interpolation and Boltzmann transport (18 atoms, 14 bands, 172 irreducible k-points): 5 s on 4 vCPUs (AMD EPYC).", "BoltzTraP2, band interpolation and search for valleys (18 atoms, 14 bands, 172 irreducible k-points): 3 s on 4 vCPUs (AMD EPYC).", "Together these used 17 vCPU-minutes."]}}